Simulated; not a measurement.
{"formula": "Sr7O(BO3)4", "space_group": "C2/c", "property": "electric field gradients and quadrupole couplings", "method": {"name": "r²SCAN", "program": "dft", "known_error": "In our tests on 74 crystals, 83 quadrupole couplings of various elements lay typically 10% from the measured ones, and within 25% four times in five, though small ones can be far off."}, "notes": ["The gradients are for atoms at rest. Vzz is the tensor's principal value of largest size. A coupling is the size of eQVzz/h, for the isotope's tabulated quadrupole moment Q (Stone, IAEA, INDC(NDS)-0833, 2021). A site's number counts its element's sites in the structure's order.", "The remaining notes are on the crystal's structure and ground state.", "The gap in r²SCAN is typically 20 to 30% too narrow, by our tests."], "caution": "Some of these results are doubtful; see the notes after them.", "values": {"sites": {"Sr1": {"Vzz_1e21_V_per_m2": -3.27, "asymmetry": 0.78, "isotope": "87Sr", "quadrupole_coupling_size_MHz": 24.1, "highest_NQR_line_MHz": 3.82}, "Sr2": {"Vzz_1e21_V_per_m2": -4.16, "asymmetry": 0.63, "isotope": "87Sr", "quadrupole_coupling_size_MHz": 30.6, "highest_NQR_line_MHz": 4.94}, "Sr3": {"Vzz_1e21_V_per_m2": 2.13, "asymmetry": 0.24, "isotope": "87Sr", "quadrupole_coupling_size_MHz": 15.7, "highest_NQR_line_MHz": 2.61}, "Sr4": {"Vzz_1e21_V_per_m2": 3.85, "asymmetry": 0.72, "isotope": "87Sr", "quadrupole_coupling_size_MHz": 28.4, "highest_NQR_line_MHz": 4.53}, "Sr5": {"Vzz_1e21_V_per_m2": 4.34, "asymmetry": 0.34, "isotope": "87Sr", "quadrupole_coupling_size_MHz": 32.0, "highest_NQR_line_MHz": 5.28}, "B1": {"Vzz_1e21_V_per_m2": 2.57, "asymmetry": 0.33, "Vzz_axis": "at 88° to its shortest bond (to O)", "isotope": "11B", "quadrupole_coupling_size_MHz": 2.52, "highest_NQR_line_MHz": 1.28}, "B2": {"Vzz_1e21_V_per_m2": 2.56, "asymmetry": 0.4, "Vzz_axis": "at 88° to its shortest bond (to O)", "isotope": "11B", "quadrupole_coupling_size_MHz": 2.51, "highest_NQR_line_MHz": 1.29}, "O1": {"Vzz_1e21_V_per_m2": 0.179, "asymmetry": 0.95, "isotope": "17O", "quadrupole_coupling_size_MHz": 0.111, "highest_NQR_line_MHz": 0.03}, "O2": {"Vzz_1e21_V_per_m2": -5.78, "asymmetry": 0.42, "isotope": "17O", "quadrupole_coupling_size_MHz": 3.58, "highest_NQR_line_MHz": 1.04}, "O3": {"Vzz_1e21_V_per_m2": -6.11, "asymmetry": 0.7, "isotope": "17O", "quadrupole_coupling_size_MHz": 3.78, "highest_NQR_line_MHz": 1.05}, "O4": {"Vzz_1e21_V_per_m2": -5.72, "asymmetry": 0.57, "isotope": "17O", "quadrupole_coupling_size_MHz": 3.54, "highest_NQR_line_MHz": 1.01}, "O5": {"Vzz_1e21_V_per_m2": -5.59, "asymmetry": 0.77, "isotope": "17O", "quadrupole_coupling_size_MHz": 3.46, "highest_NQR_line_MHz": 0.949}, "O6": {"Vzz_1e21_V_per_m2": -6.59, "asymmetry": 0.65, "isotope": "17O", "quadrupole_coupling_size_MHz": 4.08, "highest_NQR_line_MHz": 1.14}, "O7": {"Vzz_1e21_V_per_m2": -5.35, "asymmetry": 0.41, "isotope": "17O", "quadrupole_coupling_size_MHz": 3.31, "highest_NQR_line_MHz": 0.964}}}, "structure": {"cell": {"a": 8.335, "b": 19.047, "c": 8.303, "beta": 90.15}, "sites": [["Sr", "4e", 0, 0.0028, 0.25], ["Sr", "4e", 0, 0.1732, 0.25], ["Sr", "4e", 0, 0.4823, 0.25], ["Sr", "8f", 0.1044, 0.3258, 0.97], ["Sr", "8f", 0.2225, 0.1784, 0.6453], ["B", "8f", 0.0987, 0.1186, 0.9346], ["B", "8f", 0.1826, 0.3884, 0.6484], ["O", "4e", 0, 0.2986, 0.25], ["O", "8f", 0.0324, 0.0859, 0.5037], ["O", "8f", 0.0986, 0.4201, 0.526], ["O", "8f", 0.1034, 0.1929, 0.9457], ["O", "8f", 0.1933, 0.3133, 0.6465], ["O", "8f", 0.2189, 0.0863, 0.8498], ["O", "8f", 0.2413, 0.4214, 0.781]], "relaxed_in": "r²SCAN", "starting_structure": "a calculated one from the Open Quantum Materials Database"}, "ground_state": {"method": "r²SCAN", "program": "dft", "energy_above_hull_meV_per_atom": 49, "magnetic_order": "none"}, "notes_on_the_results": {"notes": ["By Löwdin's projections, B1's p orbital along the axis of Vzz holds 0.58 electrons, and the two across it 0.66 each on average; B2's p orbital along the axis of Vzz holds 0.57 electrons, and the two across it 0.65 each on average. These counts move charge from anions to cations, so they compare only between sites with like neighbours, and to about 0.03 electron. In our tests an imbalance of under 0.2 electron followed the gradient poorly.", "Where the asymmetry is near 1, Vzz's sign and axis say little."]}, "run_times": {"this_property": ["r²SCAN single point with electric field gradients (48 atoms, 64 k-points): 28 s on 16 vCPUs (AMD EPYC).", "r²SCAN single point (48 atoms, 64 k-points): 31 s on 16 vCPUs (AMD EPYC).", "Together these used 16 vCPU-minutes."]}}